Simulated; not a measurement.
{"formula": "CdVO3F", "space_group": "P2_1/m", "property": "electric field gradients and quadrupole couplings", "method": {"name": "r²SCAN", "program": "dft", "known_error": "In our tests on 74 crystals, 83 quadrupole couplings of various elements lay typically 10% from the measured ones, and within 25% four times in five, though small ones can be far off."}, "notes": ["The gradients are for atoms at rest. Vzz is the tensor's principal value of largest size. A coupling is the size of eQVzz/h, for the isotope's tabulated quadrupole moment Q (Stone, IAEA, INDC(NDS)-0833, 2021). A site's number counts its element's sites in the structure's order.", "The remaining notes are on the crystal's structure and ground state.", "In our tests on thirteen oxides of pentavalent V, the gap in r²SCAN was from 13% narrower than the measured one to 30% wider, and more often wider."], "caution": "Some of these results are doubtful; see the notes after them.", "values": {"sites": {"Cd": {"Vzz_1e21_V_per_m2": 4.92, "asymmetry": 0.03}, "V": {"Vzz_1e21_V_per_m2": 4.11, "asymmetry": 0.51, "Vzz_axis": "at 68° to its shortest bond (to O)", "isotope": "51V", "quadrupole_coupling_size_MHz": 5.17, "highest_NQR_line_MHz": 1.08}, "O1": {"Vzz_1e21_V_per_m2": -2.78, "asymmetry": 0.05, "isotope": "17O", "quadrupole_coupling_size_MHz": 1.72, "highest_NQR_line_MHz": 0.515}, "O2": {"Vzz_1e21_V_per_m2": -2.0, "asymmetry": 0.86, "isotope": "17O", "quadrupole_coupling_size_MHz": 1.24, "highest_NQR_line_MHz": 0.335}, "O3": {"Vzz_1e21_V_per_m2": 5.21, "asymmetry": 0.16, "isotope": "17O", "quadrupole_coupling_size_MHz": 3.23, "highest_NQR_line_MHz": 0.963}, "F": {"Vzz_1e21_V_per_m2": -7.08, "asymmetry": 0.65}}}, "structure": {"cell": {"a": 6.509, "b": 3.5, "c": 7.017, "beta": 111.53}, "sites": [["Cd", "2e", 0.1483, 0.25, 0.2226], ["V", "2e", 0.3307, 0.25, 0.7986], ["O", "2e", 0.1059, 0.25, 0.8808], ["O", "2e", 0.2024, 0.25, 0.5526], ["O", "2e", 0.5844, 0.25, 0.1351], ["F", "2e", 0.6306, 0.25, 0.7417]], "relaxed_in": "r²SCAN", "starting_structure": "a calculated one from the Open Quantum Materials Database"}, "ground_state": {"method": "r²SCAN", "program": "dft", "energy_above_hull_meV_per_atom": 22, "magnetic_order": "none"}, "notes_on_the_results": {"notes": ["By Löwdin's projections, V's d orbitals hold 3.19 electrons, and dxy + dx²−y² − (dxz + dyz)/2 − dz² is +0.10, with z along the axis of Vzz. These counts move charge from anions to cations, so they compare only between sites with like neighbours, and to about 0.03 electron. A positive imbalance makes Vzz more positive, but uneven p orbitals, which aren't counted, often outweigh it.", "Where the asymmetry is near 1, Vzz's sign and axis say little.", "The remaining notes are on the crystal's structure and ground state.", "The crystal's relaxation began in space group P-1 with 12 atoms in the primitive cell, and ended within 0.03 Å of the higher symmetry of space group P2_1/m."]}, "run_times": {"this_property": ["r²SCAN single point with electric field gradients (12 atoms, 270 k-points): 5 s on 16 vCPUs (AMD EPYC).", "r²SCAN single point (12 atoms, 270 k-points): 46 s on 16 vCPUs (Intel Xeon).", "Together these used 14 vCPU-minutes."]}}